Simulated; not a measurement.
{"formula": "LaAg2F6", "space_group": "C2/m", "property": "band gap", "method": {"name": "HSE06, without phonons or spin–orbit coupling", "program": "dft", "known_error": "In our tests HSE06 and r²SCAN disagreed on which magnets are half-metals, as on Co₂MnSi and Co₂FeSi, and we have no test of one spin's gap against measurement."}, "notes": ["HSE06 exaggerates a metal's splitting of the spins, and can make a half-metal of one that really has no such gap, or no moments.", "The calculation keeps the crystal's symmetry, so it could miss a gap that needs orbitals or charges to order, or atoms to pair.", "The remaining notes are on the crystal's structure and ground state.", "Without a U, r²SCAN can turn an insulating oxide or halide with moments into a metal.", "r²SCAN can give a metal moments that are too large, or that the real one lacks, and can choose the wrong order."], "caution": "The crystal's structure or ground state is in some doubt; see the notes after the results.", "values": {"band_gap_eV": 0.0, "gap_of_one_spin_eV": 5.18, "sizes_of_the_largest_moments_within_atomic_spheres_μB": {"Ag": 0.33}}, "structure": {"cell": {"a": 11.763, "b": 4.274, "c": 7.569, "beta": 124.77}, "sites": [["Ag", "4i", 0.1852, 0, 0.6304], ["La", "2a", 0, 0, 0], ["F", "4i", 0.005, 0, 0.6961], ["F", "4i", 0.2439, 0, 0.3269], ["F", "4i", 0.3772, 0, 0.955]], "relaxed_in": "r²SCAN", "starting_structure": "a calculated one from the Alexandria database"}, "ground_state": {"method": "r²SCAN", "program": "dft", "energy_above_hull_meV_per_atom": 107, "band_gap_eV": 0.0, "magnetic_order": "ferromagnetic", "kind_of_order_is_decided_in_this_method": false}, "notes_on_the_results": {"notes": ["It is a half-metal in HSE06: the majority spin has a gap of 5.18 eV, with the Fermi level about 1.5 eV above the gap's lower edge.", "In r²SCAN it is a half-metal too.", "The remaining notes are on the crystal's structure and ground state.", "Started from a learned potential's guess instead, DFT relaxes the crystal into another form, with space group C2/m and 17.34 Å³ per atom, which is 11 meV per atom lower, and which the energy above the hull doesn't count.", "The magnetic order is undecided, since the lowest states are too close to rank with confidence."]}, "run_times": {"this_property": ["HSE06 single point with band energies, 2 runs (9 atoms, 108 k-points, bands at 8 k-points, spin-polarised): 2.7 to 4.4 min each on 16 vCPUs (AMD EPYC).", "PBEsol+U single point, 2 runs (9 atoms, 24 k-points, spin-polarised): 8 s each on 4 vCPUs (AMD EPYC).", "PBEsol+U search for the lowest filling of the orbitals (9 atoms, 24 k-points, spin-polarised, light settings): 17 s on 4 vCPUs (AMD EPYC).", "Together these used 1.9 vCPU-hours."]}}